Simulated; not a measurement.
{"formula": "C13H15NO5", "space_group": "P-1", "property": "orbital make-up of the electronic states", "method": {"name": "r²SCAN+rVV10, with Löwdin's projections of the states", "program": "our DFT code", "known_error": "In our tests on 61 crystals, our DFT code and VASP agreed within 0.05 eV on a centre and 1 point on a share nine times in ten, but another choice of orbitals often changes a share by 10 to 60% of itself, and typically moves a centre by 0.1 eV, or by 0.3 for an early metal's d and 0.7 for a metal's p."}, "notes": ["Our DFT code projects the states on free atoms' orbitals, made orthogonal by Löwdin's method, and our own script averages over energy, so counts and shares are approximate.", "A shell's centre is the mean energy of the middle 80% of its filled states, over all its element's atoms, and its marks are the means around their 10% and 90% points. Its count includes its share of the bonds, so a formally empty shell has one too.", "What a shell has below the lowest energy that is counted, as in the 2s bands of N, O and F, is left out, so its count can be short.", "Energies are from the valence-band top, and states are counted down to −12 eV. A shell may have gaps between its marks, so its centre is a mean and needn't be a level. Weight in a distant band can pull a mark far out, and the centre too.", "The shares of the highest filled and the lowest empty state are means over any states that are degenerate with them. Those within 0.3 eV can differ, since a flatter band nearby can outweigh that state.", "The rest of the states lies in shells that aren't named, such as most elements' outer s, or in no orbital, as between the atoms.", "The remaining notes are on the crystal's structure and ground state.", "In a crystal of molecules, the gap in r²SCAN+rVV10 was typically 35 to 45% narrower than by G₀W₀ in our tests."], "values": {"filled_shells": {"C 2p": {"electrons_per_atom": 2.6, "centre_eV": -5.53, "lower_mark_eV": -9.2, "upper_mark_eV": -1.6}, "H 1s": {"electrons_per_atom": 0.7, "centre_eV": -5.58, "lower_mark_eV": -9.4, "upper_mark_eV": -2.6}, "O 2p": {"electrons_per_atom": 4.2, "centre_eV": -4.46, "lower_mark_eV": -8.3, "upper_mark_eV": -1.1}, "N 2p": {"electrons_per_atom": 2.7, "centre_eV": -6.68, "lower_mark_eV": -7.9, "upper_mark_eV": -2.6}}, "shares_within_0.3_eV_of_the_valence_band_top_percent": {"C 2p": 52, "O 2p": 37, "N 2p": 8, "H 1s": 2, "the rest": 1}, "shares_within_0.3_eV_of_the_conduction_band_bottom_percent": {"C 2p": 72, "N 2p": 11, "O 2p": 11, "H 1s": 2, "the rest": 5}, "shares_of_the_highest_filled_state_percent": {"C 2p": 54, "O 2p": 34, "N 2p": 9, "H 1s": 1, "the rest": 1}, "shares_of_the_lowest_empty_state_percent": {"C 2p": 69, "O 2p": 13, "N 2p": 12, "H 1s": 1, "the rest": 4}}, "structure": {"cell": {"a": 8.363, "b": 8.321, "c": 8.98, "alpha": 107.95, "beta": 103.19, "gamma": 95.63}, "sites": [["C", "2i", 0.0793, 0.2288, 0.4593], ["C", "2i", 0.1552, 0.2343, 0.9172], ["C", "2i", 0.167, 0.1845, 0.2236], ["C", "2i", 0.2147, 0.056, 0.0897], ["C", "2i", 0.2182, 0.0934, 0.9486], ["C", "2i", 0.2208, 0.3808, 0.5507], ["C", "2i", 0.2714, 0.4528, 0.429], ["C", "2i", 0.2658, 0.9091, 0.1108], ["C", "2i", 0.2824, 0.9827, 0.831], ["C", "2i", 0.3284, 0.8014, 0.9935], ["C", "2i", 0.3416, 0.9205, 0.5749], ["C", "2i", 0.3375, 0.8382, 0.8535], ["C", "2i", 0.3803, 0.6191, 0.1492], ["H", "2i", 0.0325, 0.728, 0.5954], ["H", "2i", 0.0605, 0.2397, 0.1753], ["H", "2i", 0.0483, 0.1595, 0.5371], ["H", "2i", 0.1702, 0.5079, 0.3727], ["H", "2i", 0.1807, 0.4779, 0.641], ["H", "2i", 0.2563, 0.7969, 0.5165], ["H", "2i", 0.2509, 0.5928, 0.1529], ["H", "2i", 0.2565, 0.8814, 0.2184], ["H", "2i", 0.3392, 0.9864, 0.4873], ["H", "2i", 0.3262, 0.3387, 0.6157], ["H", "2i", 0.3844, 0.5509, 0.4843], ["H", "2i", 0.3928, 0.7552, 0.7687], ["H", "2i", 0.4358, 0.505, 0.1392], ["H", "2i", 0.4523, 0.7248, 0.2589], ["H", "2i", 0.4676, 0.8999, 0.6219], ["O", "2i", 0.0291, 0.4477, 0.8333], ["O", "2i", 0.1257, 0.1069, 0.3315], ["O", "2i", 0.2853, 0.0304, 0.7009], ["O", "2i", 0.3085, 0.319, 0.3034], ["O", "2i", 0.3878, 0.6607, 1.0077], ["N", "2i", 0.0931, 0.3367, 0.8738]], "relaxed_in": "r²SCAN+rVV10", "starting_structure": "a measured one from the Crystallography Open Database"}, "ground_state": {"method": "r²SCAN+rVV10", "program": "our DFT code", "energy_above_hull_meV_per_atom": 321, "magnetic_order": "none"}, "notes_on_the_results": {"notes": ["The remaining notes are on the crystal's structure and ground state.", "Its volume ends 6% smaller than in the measured structure from which it began. The calculation leaves out thermal and zero-point expansion."]}, "run_times": {"this_property": ["Our DFT code, r²SCAN+rVV10 single point with density of states (68 atoms, 36 k-points, 7×7×7 k-mesh for the density of states): 3.9 min on 16 vCPUs (Intel Xeon)."]}}